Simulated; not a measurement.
{"material": "Pt₂Ge on GaSb(001)", "family": "semiconductors under one contact", "design": {"semiconductor": "GaSb", "face": "(001)", "contact": "Pt2Ge"}, "name": "Pt₂Ge on GaSb(001)", "semiconductor": "GaSb", "semiconductor_face": "(001)", "contact": "Pt2Ge", "contact_structure": "Fe₂P type", "contact_space_group": "P-62m", "spin": "none, so any magnetic order is left out", "terminating_element": null, "segregated_element": null, "method": "Periodic cells of alternating semiconductor and contact, each with two interfaces and its own orientation of the contact, which takes the strain. The learned potential PET-MAD chose each cell's endings and arrangement. Our DFT code then relaxed all but the semiconductor's middle in r²SCAN (PAW, 480 eV). A barrier joins r²SCAN's Fermi level to the bulk's HSE06 band edges through the electrostatic potential in that middle, with spin–orbit coupling in the valence edge. It and the interface energy are means of the cell's two interfaces. The interface energy is against the bulk semiconductor and the strained contact, whose strain energy is the learned potential's, at the chemical potentials given, which are in the middle of any range that is left free, and against the pure element for any added atoms. That with no reservoir has each cell at the potentials that favour it least, of those that the two crystals allow. A relaxation has settled once its forces are under 0.12 eV/Å and the next step promises under 0.03 eV, or once they are under 0.35 eV/Å and two steps have gained under 0.03 eV.", "check_against_measurements": {"summary": "The calculated electron barriers were compared with 84 published values, for cleanly laid metals and a few silicides on 16 semiconductors, and their difference between two semiconductors under one contact was 0.42 eV off (root mean square), or 0.38 eV without two partly finished cases. Diamond, SiC, GaN and ZnO were then set aside, as their barriers had been 0.6 to 1.2 eV off in separate checks of changing the contact, and on the other eleven it was 0.30 eV off, against 0.58 eV for predicting none, with barriers that were 0.16 eV too low on average, and nearly 0.4 eV on ZnS, ZnTe and CdTe. The difference between two contacts on one III–V crystal was worse than predicting none, and so was that between two nitrides or other such compounds on Si or Ge. On Ge, counting a later comparison, six of the seven contacts that were calculated under 0.35 eV measure 0.49 to 0.60. The ordered alloys, InAs, GaSb, AlSb, AlP, BP, BAs, BeTe, CdSe, the polar faces of CdS, compound contacts on any of these but Si and Ge, hole barriers, interface energies and the effect of changing the face are unchecked.", "properties": {"electron barrier": {"bar": "missed, with an error in a change of 0.42 eV, against a bar of 0.40 and 1.50 for predicting no change, once two partly finished cases are counted", "least_change_taken_as_resolved": "0.45 eV"}}, "failed": {"a barrier's change between two contacts on one III–V crystal": "an error in a change of 0.22 eV, against a bar of 0.40 and 0.17 for predicting no change", "a barrier's change between two nitrides or other such compounds on Si or Ge": "an error in a change of 0.36 eV, against a bar of 0.40 and 0.26 for predicting no change"}}, "notes": ["every interface is clean and at 0 K; the search lets the outer 3 to 4 Å of each crystal mix, which for a reactive metal can take up most or all of the contact, as that may be only 11 Å thick", "the search is short and can miss the lowest arrangement, and the barriers have no image lowering or band bending", "the k-mesh is shifted to leave out the zone's centre, so states at a band's very edge aren't sampled; a negative barrier means that the Fermi level lies in the band, and its size is rough", "VASP supplied the band edges' small steps from the k-mesh to the true extrema, and the spin–orbit shift"], "caution": "Some of these results are doubtful; see the notes after them.", "electron_barrier_eV": 0.42, "hole_barrier_eV": 0.11, "hse06_band_gap_eV": 0.54, "interface_energy_J_per_m2": -0.1, "interface_energy_with_no_reservoir_J_per_m2": 0.11, "values_are": "means over the cells", "cells_without_a_result": 0, "barrier_standard_error_eV": 0.1, "barrier_standard_error_is": "from the 0.14 eV by which such a contact's cells usually scatter", "chemical_potentials_against_the_elements_eV": {"Ga": -0.23, "Sb": -0.23, "Pt": -0.27, "Ge": -0.54}, "cells": [{"contact_face": "(10-10)", "contact_strains_percent": [2.1, -4.0], "area_angstrom2": 94.0, "formula": "Ga44Ge30Pt64Sb35", "electron_barrier_eV": 0.44, "hole_barrier_eV": 0.09, "interface_energy_J_per_m2": -0.12, "rough_electron_barriers_at_the_semiconductors_upper_and_lower_faces_from_the_field_in_its_middle_eV": [0.31, 0.58], "depth_of_the_deepest_atom_whose_bonding_differs_from_the_bulks_angstrom": 6.1, "k_mesh": [4, 4, 1], "largest_force_eV_per_angstrom": 0.044, "relaxation_settled": true, "thickest_mixed_layer_angstrom": 4.6, "contact_atoms": 94, "contact_atoms_over_3.6_angstrom_from_the_semiconductors": 45, "structure_from_the_learned_potential": {"lattice_angstrom": [[4.336, 8.672, 0.0], [-8.672, 4.336, 0.0], [2.795, 3.372, 38.966]], "species": ["Ge", "Ge", "Ge", "Ge", "Pt", "Ga", "Ga", "Pt", "Pt", "Pt", "Pt", "Ga", "Pt", "Ga", "Ga", "Pt", "Pt", "Pt", "Ge", "Ga", "Ga", "Pt", "Ge", "Pt", "Pt", "Pt", "Sb", "Pt", "Sb", "Sb", "Pt", "Pt", "Sb", "Sb", "Ga", "Ga", "Ga", "Ga", "Ga", "Sb", "Sb", "Sb", "Sb", "Sb", "Ga", "Ga", "Ga", "Ga", "Ga", "Sb", "Sb", "Sb", "Sb", "Sb", "Ga", "Ga", "Ga", "Ga", "Ga", "Sb", "Sb", "Sb", "Sb", "Sb", "Ga", "Ga", "Ga", "Ga", "Ga", "Sb", "Sb", "Sb", "Sb", "Sb", "Ga", "Ga", "Ga", "Ga", "Ga", "Sb", "Sb", "Sb", "Sb", "Sb", "Ga", "Ga", "Ga", "Ga", "Ga", "Pt", "Sb", "Sb", "Sb", "Sb", "Sb", "Pt", "Pt", "Pt", "Pt", "Ga", "Ga", "Ga", "Ge", "Pt", "Ga", "Ga", "Ga", "Pt", "Pt", "Pt", "Ga", "Pt", "Pt", "Ge", "Pt", "Pt", "Ge", "Pt", "Pt", "Ge", "Pt", "Ge", "Ge", "Ge", "Ge", "Ge", "Ge", "Ge", "Ge", "Pt", "Pt", "Pt", "Pt", "Pt", "Pt", "Pt", "Pt", "Pt", "Pt", "Pt", "Pt", "Ge", "Ge", "Ge", "Ge", "Pt", "Pt", "Pt", "Pt", "Pt", "Pt", "Pt", "Pt", "Ge", "Ge", "Ge", "Ge", "Pt", "Pt", "Pt", "Pt", "Ge", "Ge", "Ge", "Ge", "Pt", "Pt", "Pt", "Pt", "Pt", "Pt", "Pt", "Pt"], "cartesian_positions_angstrom": [[-4.48, 11.553, -15.623], [-2.327, 5.222, -15.217], [-5.518, 3.677, -15.398], [0.978, 6.303, -15.206], [-7.783, 5.052, -14.781], [-0.913, 2.711, -14.489], [-3.463, 9.142, -14.565], [-5.555, 7.318, -14.53], [-1.394, 7.578, -14.377], [1.057, 10.493, -14.652], [0.829, 4.278, -13.716], [2.789, 8.903, -13.489], [-4.268, 11.191, -13.197], [-6.057, 5.356, -12.91], [-3.623, 6.929, -12.986], [-5.732, 2.748, -13.203], [-1.752, 5.242, -12.807], [1.349, 6.983, -12.88], [-0.09, 9.055, -12.96], [-3.398, 3.378, -12.554], [-5.627, 9.113, -12.531], [0.179, 1.73, -12.337], [0.09, 4.02, -11.41], [-4.354, 5.219, -11.057], [-0.166, 10.342, -10.865], [-4.0, 8.16, -10.781], [-2.882, 10.547, -10.952], [4.187, 8.304, -10.598], [-1.74, 6.919, -10.473], [1.956, 6.936, -10.278], [-1.915, 4.346, -10.008], [2.043, 4.31, -9.972], [-6.678, 5.899, -10.083], [-1.874, 1.722, -10.383], [0.118, 8.617, -8.931], [-3.94, 4.361, -8.558], [0.029, 4.401, -8.427], [-4.659, 8.618, -8.409], [-8.583, 4.334, -8.242], [0.002, 10.786, -7.049], [-4.338, 6.46, -6.887], [-4.322, 10.772, -6.855], [0.005, 2.223, -6.842], [-0.016, 6.614, -6.922], [2.168, 6.504, -5.366], [-2.168, 2.168, -5.366], [-2.168, 6.504, -5.366], [-2.168, 10.84, -5.366], [-6.504, 6.504, -5.366], [2.168, 8.672, -3.833], [-2.168, 4.336, -3.833], [-2.168, 8.672, -3.833], [-6.504, 4.336, -3.833], [-6.504, 8.672, -3.833], [-4.336, 8.672, -2.3], [0.0, 0.0, -2.3], [0.0, 4.336, -2.3], [0.0, 8.672, -2.3], [-4.336, 4.336, -2.3], [-4.336, 10.84, -0.766], [0.0, 2.168, -0.766], [0.0, 6.504, -0.766], [0.0, 10.84, -0.766], [-4.336, 6.504, -0.766], [-2.168, 6.504, 0.766], [-2.168, 10.84, 0.766], [-6.504, 6.504, 0.766], [2.168, 6.504, 0.766], [-2.168, 2.168, 0.766], [-2.168, 8.672, 2.3], [-6.504, 4.336, 2.3], [-6.504, 8.672, 2.3], [2.168, 8.672, 2.3], [-2.168, 4.336, 2.3], [0.0, 4.336, 3.833], [0.0, 8.672, 3.833], [-4.336, 4.336, 3.833], [-4.336, 8.672, 3.833], [0.0, 0.0, 3.833], [0.0, 6.504, 5.366], [0.0, 10.84, 5.366], [-4.336, 6.504, 5.366], [-4.336, 10.84, 5.366], [0.0, 2.168, 5.366], [-6.518, 6.538, 6.866], [2.151, 6.533, 6.92], [-2.08, 2.351, 6.936], [-2.16, 6.62, 6.885], [-2.231, 10.565, 6.998], [0.038, 11.064, 8.244], [-6.37, 4.28, 8.32], [-2.035, 4.531, 8.488], [-6.527, 8.657, 8.471], [1.913, 8.776, 8.43], [-2.352, 8.515, 8.733], [-4.287, 4.87, 9.956], [0.06, 4.36, 10.062], [-4.539, 8.092, 10.163], [-0.159, 8.744, 10.204], [-0.896, 2.136, 10.573], [-6.28, 6.44, 10.621], [-3.438, 12.315, 10.504], [-4.28, 2.491, 10.734], [2.823, 8.318, 10.831], [0.998, 6.582, 10.855], [-3.1, 6.278, 11.588], [-4.84, 10.27, 11.409], [-2.403, 3.64, 11.981], [-2.168, 10.57, 11.88], [1.999, 4.304, 12.062], [-5.699, 4.314, 12.175], [-7.933, 5.528, 12.254], [-0.715, 5.744, 12.455], [-1.22, 8.198, 12.528], [0.589, 9.996, 12.926], [-3.723, 8.344, 12.916], [-1.346, 1.826, 13.475], [-4.124, 5.461, 13.822], [3.048, 7.964, 13.516], [-6.215, 6.83, 13.688], [0.422, 7.573, 14.33], [-3.757, 10.72, 14.016], [-1.783, 4.46, 14.372], [1.442, 5.249, 14.237], [-4.841, 3.064, 14.425], [-1.305, 7.8, 16.029], [-4.372, 6.512, 16.132], [2.345, 8.775, 15.937], [-7.633, 5.386, 16.126], [-6.694, 7.733, 16.006], [-1.023, 2.461, 15.846], [-3.541, 8.823, 15.73], [0.126, 9.932, 15.976], [-0.282, 5.36, 16.098], [-3.382, 4.121, 16.297], [-5.734, 10.644, 15.869], [-2.489, 11.688, 15.874], [0.895, 7.484, 17.675], [-2.366, 6.333, 17.832], [-4.542, 12.443, 17.739], [-5.717, 4.916, 17.672], [1.856, 5.146, 17.972], [-1.309, 3.959, 18.026], [-3.664, 10.201, 17.85], [-4.689, 2.646, 18.062], [-1.452, 9.062, 18.25], [-4.751, 7.895, 18.24], [1.948, 10.106, 18.226], [0.602, 2.186, 18.389], [-0.229, 5.707, 19.674], [-3.61, 4.445, 19.458], [2.76, 6.791, 19.854], [-2.808, 12.649, 20.014], [0.546, 8.172, 20.054], [-2.426, 7.373, 20.034], [-0.754, 0.547, 19.992], [-5.705, 6.052, 19.867], [-0.133, 10.521, 20.456], [-3.405, 9.708, 20.28], [-1.364, 3.022, 20.353], [-6.73, 8.312, 20.241], [-2.138, 11.105, 22.028], [-5.366, 9.688, 21.985], [-3.014, 3.219, 22.299], [0.118, 4.297, 22.026], [1.028, 6.69, 22.174], [-2.134, 5.488, 21.766], [-4.456, 11.961, 22.339], [-5.063, 4.46, 21.888], [-1.486, 8.717, 22.318], [-4.394, 7.343, 21.678], [2.013, 9.502, 22.024], [-7.927, 6.238, 21.887]]}, "structure_relaxed_in_r2scan": {"lattice_angstrom": [[4.336, 8.672, 0.0], [-8.672, 4.336, 0.0], [2.783, 3.409, 38.959]], "species": ["Ge", "Ge", "Ge", "Ge", "Pt", "Ga", "Ga", "Pt", "Pt", "Pt", "Pt", "Ga", "Pt", "Ga", "Ga", "Pt", "Pt", "Pt", "Ge", "Ga", "Ga", "Pt", "Ge", "Pt", "Pt", "Pt", "Sb", "Pt", "Sb", "Sb", "Pt", "Pt", "Sb", "Sb", "Ga", "Ga", "Ga", "Ga", "Ga", "Sb", "Sb", "Sb", "Sb", "Sb", "Ga", "Ga", "Ga", "Ga", "Ga", "Sb", "Sb", "Sb", "Sb", "Sb", "Ga", "Ga", "Ga", "Ga", "Ga", "Sb", "Sb", "Sb", "Sb", "Sb", "Ga", "Ga", "Ga", "Ga", "Ga", "Sb", "Sb", "Sb", "Sb", "Sb", "Ga", "Ga", "Ga", "Ga", "Ga", "Sb", "Sb", "Sb", "Sb", "Sb", "Ga", "Ga", "Ga", "Ga", "Ga", "Pt", "Sb", "Sb", "Sb", "Sb", "Sb", "Pt", "Pt", "Pt", "Pt", "Ga", "Ga", "Ga", "Ge", "Pt", "Ga", "Ga", "Ga", "Pt", "Pt", "Pt", "Ga", "Pt", "Pt", "Ge", "Pt", "Pt", "Ge", "Pt", "Pt", "Ge", "Pt", "Ge", "Ge", "Ge", "Ge", "Ge", "Ge", "Ge", "Ge", "Pt", "Pt", "Pt", "Pt", "Pt", "Pt", "Pt", "Pt", "Pt", "Pt", "Pt", "Pt", "Ge", "Ge", "Ge", "Ge", "Pt", "Pt", "Pt", "Pt", "Pt", "Pt", "Pt", "Pt", "Ge", "Ge", "Ge", "Ge", "Pt", "Pt", "Pt", "Pt", "Ge", "Ge", "Ge", "Ge", "Pt", "Pt", "Pt", "Pt", "Pt", "Pt", "Pt", "Pt"], "cartesian_positions_angstrom": [[-4.509, 11.524, -15.6], [-2.373, 5.216, -15.267], [-5.542, 3.706, -15.394], [0.992, 6.248, -15.202], [-7.785, 5.055, -14.752], [-0.999, 2.766, -14.373], [-3.418, 9.097, -14.559], [-5.514, 7.253, -14.588], [-1.353, 7.55, -14.381], [1.04, 10.455, -14.658], [0.9, 4.234, -13.682], [2.825, 8.897, -13.507], [-4.242, 11.151, -13.186], [-6.044, 5.345, -12.884], [-3.595, 6.873, -13.014], [-5.774, 2.744, -13.229], [-1.744, 5.089, -12.88], [1.368, 6.974, -12.899], [-0.05, 9.026, -12.943], [-3.489, 3.365, -12.548], [-5.556, 9.092, -12.59], [0.203, 1.758, -12.321], [0.082, 4.034, -11.386], [-4.315, 5.257, -11.039], [-0.161, 10.332, -10.877], [-3.978, 8.164, -10.806], [-2.858, 10.56, -10.899], [4.208, 8.323, -10.537], [-1.744, 6.884, -10.615], [1.96, 6.961, -10.302], [-1.944, 4.315, -10.004], [2.072, 4.332, -10.038], [-6.655, 5.918, -10.066], [-1.839, 1.722, -10.449], [0.124, 8.632, -8.941], [-3.955, 4.356, -8.543], [0.051, 4.414, -8.467], [-4.643, 8.608, -8.435], [-8.557, 4.334, -8.179], [0.011, 10.8, -7.018], [-4.347, 6.451, -6.881], [-4.327, 10.743, -6.843], [0.007, 2.258, -6.84], [-0.024, 6.626, -6.948], [2.168, 6.504, -5.366], [-2.168, 2.168, -5.366], [-2.168, 6.504, -5.366], [-2.168, 10.84, -5.366], [-6.504, 6.504, -5.366], [2.168, 8.672, -3.833], [-2.168, 4.336, -3.833], [-2.168, 8.672, -3.833], [-6.504, 4.336, -3.833], [-6.504, 8.672, -3.833], [-4.336, 8.672, -2.3], [0.0, 0.0, -2.3], [0.0, 4.336, -2.3], [0.0, 8.672, -2.3], [-4.336, 4.336, -2.3], [-4.336, 10.84, -0.766], [0.0, 2.168, -0.766], [0.0, 6.504, -0.766], [0.0, 10.84, -0.766], [-4.336, 6.504, -0.766], [-2.168, 6.504, 0.766], [-2.168, 10.84, 0.766], [-6.504, 6.504, 0.766], [2.168, 6.504, 0.766], [-2.168, 2.168, 0.766], [-2.168, 8.672, 2.3], [-6.504, 4.336, 2.3], [-6.504, 8.672, 2.3], [2.168, 8.672, 2.3], [-2.168, 4.336, 2.3], [0.0, 4.336, 3.833], [0.0, 8.672, 3.833], [-4.336, 4.336, 3.833], [-4.336, 8.672, 3.833], [0.0, 0.0, 3.833], [0.0, 6.504, 5.366], [0.0, 10.84, 5.366], [-4.336, 6.504, 5.366], [-4.336, 10.84, 5.366], [0.0, 2.168, 5.366], [-6.508, 6.529, 6.885], [2.142, 6.549, 6.927], [-2.089, 2.365, 6.914], [-2.151, 6.649, 6.876], [-2.232, 10.566, 6.978], [0.037, 10.937, 8.24], [-6.324, 4.254, 8.299], [-1.98, 4.519, 8.428], [-6.494, 8.675, 8.477], [1.908, 8.782, 8.433], [-2.372, 8.531, 8.736], [-4.192, 4.794, 9.957], [0.068, 4.428, 10.032], [-4.53, 8.203, 10.206], [-0.17, 8.682, 10.221], [-0.918, 2.227, 10.604], [-6.105, 6.379, 10.663], [-3.424, 12.307, 10.459], [-4.289, 2.432, 10.719], [2.854, 8.406, 10.842], [1.08, 6.606, 10.888], [-3.065, 6.287, 11.56], [-4.854, 10.354, 11.542], [-2.457, 3.648, 12.021], [-2.189, 10.515, 11.824], [2.009, 4.312, 12.005], [-5.714, 4.229, 12.166], [-7.917, 5.588, 12.209], [-0.68, 5.726, 12.453], [-1.219, 8.175, 12.569], [0.558, 9.996, 12.944], [-3.701, 8.311, 12.951], [-1.352, 1.806, 13.479], [-4.193, 5.462, 13.765], [3.119, 7.957, 13.51], [-6.231, 6.876, 13.668], [0.479, 7.591, 14.318], [-3.712, 10.697, 14.057], [-1.798, 4.45, 14.351], [1.431, 5.269, 14.195], [-4.873, 3.063, 14.462], [-1.241, 7.781, 16.046], [-4.369, 6.543, 16.078], [2.347, 8.744, 15.948], [-7.662, 5.448, 16.147], [-6.662, 7.773, 15.957], [-1.096, 2.448, 15.873], [-3.452, 8.814, 15.739], [0.14, 9.929, 15.99], [-0.294, 5.359, 16.063], [-3.429, 4.182, 16.239], [-5.709, 10.626, 15.857], [-2.532, 11.787, 15.879], [0.906, 7.388, 17.728], [-2.358, 6.337, 17.84], [-4.576, 12.497, 17.768], [-5.729, 4.981, 17.693], [1.749, 5.055, 17.957], [-1.395, 3.977, 17.996], [-3.726, 10.238, 17.816], [-4.72, 2.699, 18.016], [-1.486, 9.108, 18.216], [-4.783, 7.898, 18.192], [1.894, 10.012, 18.264], [0.59, 2.271, 18.352], [-0.299, 5.777, 19.753], [-3.642, 4.449, 19.476], [2.797, 6.748, 19.838], [-2.846, 12.786, 20.031], [0.6, 8.173, 20.071], [-2.463, 7.322, 20.053], [-0.798, 0.566, 20.028], [-5.667, 6.091, 19.89], [-0.145, 10.49, 20.396], [-3.438, 9.612, 20.211], [-1.378, 3.031, 20.291], [-6.749, 8.322, 20.207], [-2.198, 11.12, 21.916], [-5.362, 9.682, 22.007], [-3.05, 3.199, 22.25], [0.077, 4.357, 21.975], [1.111, 6.677, 22.216], [-2.192, 5.469, 21.843], [-4.484, 11.954, 22.313], [-5.095, 4.435, 21.911], [-1.525, 8.733, 22.242], [-4.46, 7.352, 21.731], [2.008, 9.538, 22.038], [-7.979, 6.326, 21.93]]}}, {"contact_face": "(10-10)", "contact_strains_percent": [0.6, -6.4], "area_angstrom2": 112.8, "formula": "Ga49Ge40Pt82Sb42", "electron_barrier_eV": 0.4, "hole_barrier_eV": 0.14, "interface_energy_J_per_m2": -0.08, "rough_electron_barriers_at_the_semiconductors_upper_and_lower_faces_from_the_field_in_its_middle_eV": [0.47, 0.33], "k_mesh": [4, 2, 1], "largest_force_eV_per_angstrom": 0.084, "relaxation_settled": true, "thickest_mixed_layer_angstrom": 3.5, "contact_atoms": 122, "contact_atoms_over_3.6_angstrom_from_the_semiconductors": 65, "structure_from_the_learned_potential": {"lattice_angstrom": [[4.336, 8.672, 0.0], [-8.672, 8.672, 0.0], [3.999, 1.289, 39.93]], "species": ["Ge", "Ge", "Ge", "Ge", "Ge", "Pt", "Pt", "Pt", "Pt", "Pt", "Ge", "Ge", "Ge", "Pt", "Ge", "Pt", "Pt", "Pt", "Pt", "Ga", "Ge", "Ga", "Ga", "Ga", "Pt", "Pt", "Pt", "Pt", "Pt", "Pt", "Ga", "Sb", "Sb", "Ga", "Pt", "Ga", "Pt", "Pt", "Pt", "Sb", "Sb", "Sb", "Pt", "Sb", "Ga", "Ga", "Ga", "Ga", "Ga", "Ga", "Sb", "Sb", "Sb", "Sb", "Sb", "Sb", "Ga", "Ga", "Ga", "Ga", "Ga", "Ga", "Sb", "Sb", "Sb", "Sb", "Sb", "Sb", "Ga", "Ga", "Ga", "Ga", "Ga", "Ga", "Sb", "Sb", "Sb", "Sb", "Sb", "Sb", "Ga", "Ga", "Ga", "Ga", "Ga", "Ga", "Sb", "Sb", "Sb", "Sb", "Sb", "Sb", "Ga", "Ga", "Ga", "Ga", "Ga", "Ga", "Sb", "Sb", "Sb", "Sb", "Sb", "Sb", "Ga", "Ga", "Ga", "Ga", "Ga", "Ga", "Sb", "Sb", "Sb", "Sb", "Sb", "Sb", "Pt", "Pt", "Pt", "Pt", "Pt", "Pt", "Pt", "Ga", "Pt", "Ga", "Ga", "Ga", "Ge", "Pt", "Ga", "Ga", "Pt", "Ge", "Pt", "Pt", "Pt", "Pt", "Pt", "Pt", "Pt", "Pt", "Pt", "Pt", "Ge", "Ge", "Ge", "Ge", "Pt", "Ge", "Ge", "Ge", "Ge", "Pt", "Pt", "Pt", "Pt", "Pt", "Pt", "Pt", "Pt", "Pt", "Pt", "Ge", "Ge", "Ge", "Ge", "Ge", "Pt", "Pt", "Pt", "Pt", "Pt", "Ge", "Ge", "Ge", "Ge", "Ge", "Pt", "Pt", "Pt", "Pt", "Pt", "Pt", "Pt", "Pt", "Pt", "Pt", "Ge", "Ge", "Ge", "Ge", "Ge", "Pt", "Pt", "Pt", "Pt", "Pt", "Pt", "Pt", "Pt", "Pt", "Pt", "Pt", "Pt", "Pt", "Pt", "Pt", "Ge", "Ge", "Ge", "Ge", "Ge"], "cartesian_positions_angstrom": [[0.014, 6.66, -16.012], [-1.129, 10.063, -15.925], [0.557, 3.062, -15.873], [-2.058, 13.479, -15.946], [-7.202, 8.303, -15.749], [-4.003, 5.615, -15.932], [-4.721, 9.389, -15.933], [1.265, 10.641, -15.845], [-6.352, 13.326, -15.101], [-5.065, 15.966, -15.14], [-4.675, 11.571, -14.805], [-3.645, 7.6, -14.464], [2.067, 8.989, -14.144], [-2.555, 9.892, -14.0], [-3.158, 4.14, -14.174], [0.949, 6.724, -13.816], [-1.021, 2.722, -13.992], [-2.801, 12.808, -13.704], [-6.075, 8.615, -13.557], [-5.811, 6.209, -13.486], [-4.72, 14.373, -13.326], [-0.749, 5.073, -13.072], [-0.805, 8.292, -13.025], [-7.346, 10.8, -13.164], [0.547, 10.652, -12.965], [4.164, 8.796, -12.677], [2.001, 4.447, -12.357], [-4.796, 10.933, -12.387], [-2.718, 6.787, -12.296], [-0.264, 13.258, -12.084], [-4.394, 8.595, -11.641], [-1.954, 11.182, -11.604], [-1.631, 1.926, -11.339], [1.112, 6.411, -11.018], [-3.997, 13.245, -10.976], [-4.38, 15.713, -10.919], [-0.241, 9.246, -10.738], [-0.187, 4.179, -10.67], [-6.613, 8.554, -10.339], [-6.446, 11.474, -10.19], [-2.599, 5.052, -10.237], [-1.79, 14.467, -10.212], [2.34, 8.337, -10.111], [-2.304, 7.962, -9.808], [-8.597, 8.627, -8.65], [-4.45, 12.979, -8.577], [-4.837, 8.699, -8.587], [0.558, 8.625, -8.448], [-0.177, 13.209, -8.31], [0.06, 4.286, -8.279], [0.002, 2.049, -6.897], [0.015, 6.535, -6.883], [0.006, 10.858, -6.986], [-4.352, 6.672, -6.822], [-4.329, 10.829, -6.978], [-4.347, 15.164, -6.949], [-2.168, 15.176, -5.366], [-6.504, 10.84, -5.366], [2.168, 6.504, -5.366], [2.168, 10.84, -5.366], [-2.168, 6.504, -5.366], [-2.168, 10.84, -5.366], [-6.504, 8.672, -3.833], [-6.504, 13.008, -3.833], [2.168, 8.672, -3.833], [-2.168, 4.336, -3.833], [-2.168, 8.672, -3.833], [-2.168, 13.008, -3.833], [0.0, 13.008, -2.3], [-4.336, 8.672, -2.3], [-4.336, 13.008, -2.3], [4.336, 8.672, -2.3], [0.0, 4.336, -2.3], [0.0, 8.672, -2.3], [-4.336, 6.504, -0.766], [-4.336, 10.84, -0.766], [-4.336, 15.176, -0.766], [0.0, 2.168, -0.766], [0.0, 6.504, -0.766], [0.0, 10.84, -0.766], [2.168, 10.84, 0.766], [-2.168, 6.504, 0.766], [-2.168, 10.84, 0.766], [-2.168, 15.176, 0.766], [-6.504, 10.84, 0.766], [2.168, 6.504, 0.766], [-2.168, 4.336, 2.3], [-2.168, 8.672, 2.3], [-2.168, 13.008, 2.3], [-6.504, 8.672, 2.3], [-6.504, 13.008, 2.3], [2.168, 8.672, 2.3], [4.336, 8.672, 3.833], [0.0, 4.336, 3.833], [0.0, 8.672, 3.833], [0.0, 13.008, 3.833], [-4.336, 8.672, 3.833], [-4.336, 13.008, 3.833], [0.0, 2.168, 5.366], [0.0, 6.504, 5.366], [0.0, 10.84, 5.366], [-4.336, 6.504, 5.366], [-4.336, 10.84, 5.366], [-4.336, 15.176, 5.366], [-2.162, 15.092, 6.899], [-6.522, 10.865, 6.879], [2.166, 6.441, 6.916], [2.179, 10.798, 6.929], [-2.177, 6.481, 6.94], [-2.159, 10.955, 6.906], [-6.638, 8.668, 8.328], [-2.334, 8.749, 8.391], [-1.994, 13.039, 8.591], [2.179, 8.589, 8.483], [-6.358, 12.966, 8.536], [-1.996, 4.291, 8.579], [0.169, 5.615, 9.428], [-0.096, 8.315, 9.68], [0.174, 2.902, 9.845], [-4.17, 12.92, 10.058], [-4.558, 9.101, 9.877], [-4.132, 4.409, 10.178], [-0.05, 0.05, 10.008], [0.026, 10.647, 10.306], [-2.27, 6.72, 10.263], [-4.817, 6.786, 10.689], [-6.522, 10.396, 10.846], [-3.317, 10.881, 11.192], [-4.248, 15.146, 11.105], [1.976, 7.109, 11.07], [-1.16, 1.708, 11.664], [0.816, 4.726, 11.656], [-2.066, 13.821, 11.86], [-2.51, 5.0, 11.988], [-5.7, 12.284, 12.284], [-6.651, 8.068, 11.93], [0.948, 9.284, 12.243], [-1.0, 11.42, 12.437], [-3.386, 8.31, 12.278], [-0.508, 6.779, 12.513], [0.899, 1.695, 13.136], [-5.436, 14.884, 13.385], [-1.011, 3.732, 13.416], [-3.574, 10.739, 13.692], [-1.379, 9.137, 13.358], [-3.6, 13.206, 13.642], [-3.995, 16.786, 13.786], [-5.109, 5.344, 13.967], [-2.757, 6.195, 14.125], [-5.252, 8.829, 13.828], [1.095, 7.173, 14.29], [1.292, 10.973, 13.935], [-6.856, 12.374, 14.398], [-1.484, 10.086, 15.65], [-2.418, 13.556, 15.925], [-7.553, 8.205, 16.153], [0.188, 3.076, 16.133], [-0.658, 6.766, 16.112], [0.191, 12.393, 15.577], [-5.019, 7.229, 15.638], [-5.882, 10.458, 15.601], [1.823, 5.473, 16.056], [1.137, 9.174, 15.678], [-1.772, 4.528, 15.865], [-2.764, 8.039, 16.132], [-3.606, 11.324, 16.134], [-4.527, 14.772, 16.082], [3.428, 9.584, 16.208], [-2.416, 2.561, 17.56], [-3.207, 5.844, 17.511], [-4.179, 9.405, 17.706], [-4.994, 12.7, 17.673], [2.785, 7.612, 17.682], [-0.269, 10.222, 17.951], [-1.163, 13.95, 18.093], [-6.396, 8.609, 18.335], [1.436, 3.323, 18.276], [0.55, 6.95, 18.267], [-0.697, 4.743, 18.401], [-1.703, 8.179, 18.495], [-2.272, 11.688, 18.274], [-3.41, 15.063, 18.462], [0.029, 1.157, 18.588], [0.396, 12.54, 19.604], [-4.604, 7.264, 19.678], [-5.595, 10.687, 19.838], [2.257, 5.538, 19.772], [1.456, 9.119, 19.737], [-1.63, 2.695, 19.94], [-2.409, 5.928, 19.928], [-3.364, 9.451, 20.092], [-4.179, 12.864, 20.03], [3.588, 7.685, 20.137], [0.619, 3.265, 20.636], [-0.229, 6.79, 20.639], [-1.128, 10.236, 20.456], [-2.018, 13.807, 20.57], [-7.141, 8.29, 20.729], [1.41, 11.043, 22.001], [-3.799, 5.744, 21.992], [-4.693, 8.997, 22.116], [-5.556, 12.556, 22.082], [2.242, 7.52, 22.256], [-1.193, 4.611, 22.443], [-2.083, 8.145, 22.508], [-3.023, 11.419, 22.503], [-3.893, 14.902, 22.36], [-0.373, 1.133, 22.365], [1.155, 5.308, 22.236], [0.219, 8.879, 22.119], [-0.731, 12.27, 22.005], [-5.848, 6.893, 22.69], [-6.687, 10.369, 22.303]]}, "structure_relaxed_in_r2scan": {"lattice_angstrom": [[4.336, 8.672, 0.0], [-8.672, 8.672, 0.0], [3.978, 1.352, 39.901]], "species": ["Ge", "Ge", "Ge", "Ge", "Ge", "Pt", "Pt", "Pt", "Pt", "Pt", "Ge", "Ge", "Ge", "Pt", "Ge", "Pt", "Pt", "Pt", "Pt", "Ga", "Ge", "Ga", "Ga", "Ga", "Pt", "Pt", "Pt", "Pt", "Pt", "Pt", "Ga", "Sb", "Sb", "Ga", "Pt", "Ga", "Pt", "Pt", "Pt", "Sb", "Sb", "Sb", "Pt", "Sb", "Ga", "Ga", "Ga", "Ga", "Ga", "Ga", "Sb", "Sb", "Sb", "Sb", "Sb", "Sb", "Ga", "Ga", "Ga", "Ga", "Ga", "Ga", "Sb", "Sb", "Sb", "Sb", "Sb", "Sb", "Ga", "Ga", "Ga", "Ga", "Ga", "Ga", "Sb", "Sb", "Sb", "Sb", "Sb", "Sb", "Ga", "Ga", "Ga", "Ga", "Ga", "Ga", "Sb", "Sb", "Sb", "Sb", "Sb", "Sb", "Ga", "Ga", "Ga", "Ga", "Ga", "Ga", "Sb", "Sb", "Sb", "Sb", "Sb", "Sb", "Ga", "Ga", "Ga", "Ga", "Ga", "Ga", "Sb", "Sb", "Sb", "Sb", "Sb", "Sb", "Pt", "Pt", "Pt", "Pt", "Pt", "Pt", "Pt", "Ga", "Pt", "Ga", "Ga", "Ga", "Ge", "Pt", "Ga", "Ga", "Pt", "Ge", "Pt", "Pt", "Pt", "Pt", "Pt", "Pt", "Pt", "Pt", "Pt", "Pt", "Ge", "Ge", "Ge", "Ge", "Pt", "Ge", "Ge", "Ge", "Ge", "Pt", "Pt", "Pt", "Pt", "Pt", "Pt", "Pt", "Pt", "Pt", "Pt", "Ge", "Ge", "Ge", "Ge", "Ge", "Pt", "Pt", "Pt", "Pt", "Pt", "Ge", "Ge", "Ge", "Ge", "Ge", "Pt", "Pt", "Pt", "Pt", "Pt", "Pt", "Pt", "Pt", "Pt", "Pt", "Ge", "Ge", "Ge", "Ge", "Ge", "Pt", "Pt", "Pt", "Pt", "Pt", "Pt", "Pt", "Pt", "Pt", "Pt", "Pt", "Pt", "Pt", "Pt", "Pt", "Ge", "Ge", "Ge", "Ge", "Ge"], "cartesian_positions_angstrom": [[0.085, 6.636, -15.976], [-1.051, 10.055, -15.917], [0.65, 3.06, -15.892], [-2.032, 13.422, -15.976], [-7.152, 8.309, -15.768], [-4.002, 5.647, -15.862], [-4.67, 9.426, -15.898], [1.34, 10.688, -15.774], [-6.344, 13.356, -15.113], [-4.993, 15.959, -15.108], [-4.738, 11.557, -14.724], [-3.648, 7.635, -14.386], [2.082, 8.968, -14.123], [-2.476, 9.885, -14.014], [-3.119, 4.138, -14.134], [0.97, 6.68, -13.724], [-0.916, 2.745, -13.997], [-2.785, 12.76, -13.742], [-6.059, 8.552, -13.538], [-5.736, 6.134, -13.62], [-4.676, 14.342, -13.322], [-0.769, 5.074, -13.065], [-0.775, 8.26, -12.967], [-7.32, 10.709, -13.093], [0.368, 10.59, -13.088], [4.136, 8.806, -12.69], [2.055, 4.341, -12.37], [-4.687, 10.899, -12.316], [-2.675, 6.787, -12.218], [-0.271, 13.242, -12.065], [-4.411, 8.53, -11.594], [-2.019, 11.206, -11.563], [-1.842, 1.867, -11.38], [1.185, 6.292, -11.045], [-4.058, 13.304, -10.959], [-4.385, 15.763, -10.94], [-0.306, 9.322, -10.71], [-0.245, 4.106, -10.706], [-6.627, 8.54, -10.314], [-6.49, 11.442, -10.153], [-2.62, 5.02, -10.22], [-1.822, 14.426, -10.189], [2.284, 8.281, -10.096], [-2.306, 7.977, -9.724], [-8.655, 8.613, -8.655], [-4.443, 12.987, -8.559], [-4.845, 8.705, -8.562], [0.514, 8.633, -8.443], [-0.19, 13.214, -8.27], [0.109, 4.254, -8.316], [-0.007, 2.03, -6.9], [0.021, 6.512, -6.904], [-0.004, 10.856, -6.962], [-4.355, 6.694, -6.807], [-4.329, 10.835, -6.97], [-4.346, 15.172, -6.942], [-2.168, 15.176, -5.366], [-6.504, 10.84, -5.366], [2.168, 6.504, -5.366], [2.168, 10.84, -5.366], [-2.168, 6.504, -5.366], [-2.168, 10.84, -5.366], [-6.504, 8.672, -3.833], [-6.504, 13.008, -3.833], [2.168, 8.672, -3.833], [-2.168, 4.336, -3.833], [-2.168, 8.672, -3.833], [-2.168, 13.008, -3.833], [0.0, 13.008, -2.3], [-4.336, 8.672, -2.3], [-4.336, 13.008, -2.3], [4.336, 8.672, -2.3], [0.0, 4.336, -2.3], [0.0, 8.672, -2.3], [-4.336, 6.504, -0.766], [-4.336, 10.84, -0.766], [-4.336, 15.176, -0.766], [0.0, 2.168, -0.766], [0.0, 6.504, -0.766], [0.0, 10.84, -0.766], [2.168, 10.84, 0.766], [-2.168, 6.504, 0.766], [-2.168, 10.84, 0.766], [-2.168, 15.176, 0.766], [-6.504, 10.84, 0.766], [2.168, 6.504, 0.766], [-2.168, 4.336, 2.3], [-2.168, 8.672, 2.3], [-2.168, 13.008, 2.3], [-6.504, 8.672, 2.3], [-6.504, 13.008, 2.3], [2.168, 8.672, 2.3], [4.336, 8.672, 3.833], [0.0, 4.336, 3.833], [0.0, 8.672, 3.833], [0.0, 13.008, 3.833], [-4.336, 8.672, 3.833], [-4.336, 13.008, 3.833], [0.0, 2.168, 5.366], [0.0, 6.504, 5.366], [0.0, 10.84, 5.366], [-4.336, 6.504, 5.366], [-4.336, 10.84, 5.366], [-4.336, 15.176, 5.366], [-2.169, 15.106, 6.92], [-6.533, 10.898, 6.903], [2.168, 6.428, 6.883], [2.188, 10.817, 6.919], [-2.184, 6.515, 6.895], [-2.169, 10.932, 6.896], [-6.693, 8.698, 8.36], [-2.428, 8.742, 8.381], [-1.984, 13.027, 8.576], [2.11, 8.584, 8.434], [-6.373, 13.009, 8.566], [-2.04, 4.35, 8.521], [0.156, 5.489, 9.583], [-0.171, 8.251, 9.634], [0.155, 2.709, 9.608], [-4.175, 12.929, 10.024], [-4.623, 9.054, 9.913], [-4.144, 4.345, 10.156], [-0.14, -0.013, 9.968], [0.034, 10.594, 10.16], [-2.239, 6.624, 10.304], [-4.748, 6.774, 10.78], [-6.626, 10.426, 10.892], [-3.426, 10.858, 11.208], [-4.291, 15.128, 11.087], [1.897, 7.15, 11.056], [-1.12, 1.769, 11.601], [0.833, 4.813, 11.851], [-2.058, 13.836, 11.784], [-2.492, 4.892, 11.971], [-5.686, 12.264, 12.276], [-6.709, 8.074, 11.888], [0.953, 9.377, 12.157], [-1.12, 11.406, 12.213], [-3.101, 8.33, 12.199], [-0.515, 6.935, 12.6], [0.866, 1.652, 13.185], [-5.487, 14.883, 13.328], [-1.01, 3.659, 13.434], [-3.439, 10.786, 13.724], [-1.251, 9.274, 13.521], [-3.606, 13.261, 13.57], [-3.988, 16.716, 13.765], [-5.026, 5.238, 13.891], [-2.657, 6.052, 14.152], [-5.046, 8.613, 13.616], [1.115, 7.133, 14.379], [1.447, 10.731, 14.068], [-6.647, 12.24, 14.476], [-1.524, 10.072, 15.836], [-2.347, 13.328, 15.773], [-7.537, 8.211, 16.087], [0.275, 2.958, 16.059], [-0.567, 6.605, 16.191], [0.293, 12.296, 15.521], [-4.985, 7.147, 15.563], [-5.762, 10.154, 15.376], [2.046, 5.424, 16.017], [1.11, 9.05, 15.877], [-1.701, 4.411, 15.914], [-2.685, 7.898, 16.055], [-3.749, 11.285, 16.235], [-4.308, 14.71, 16.228], [3.406, 9.506, 16.298], [-2.371, 2.517, 17.634], [-3.192, 5.803, 17.505], [-4.131, 9.26, 17.653], [-4.912, 12.832, 17.877], [2.882, 7.536, 17.831], [-0.25, 10.292, 18.03], [-1.156, 13.851, 17.971], [-6.403, 8.695, 18.258], [1.476, 3.41, 18.196], [0.631, 6.875, 18.297], [-0.734, 4.689, 18.46], [-1.652, 8.144, 18.457], [-2.34, 11.669, 18.307], [-3.239, 15.146, 18.519], [0.048, 1.191, 18.611], [0.385, 12.525, 19.596], [-4.792, 7.176, 19.572], [-5.596, 10.66, 19.743], [2.268, 5.574, 19.88], [1.419, 9.083, 19.766], [-1.603, 2.701, 20.002], [-2.463, 5.999, 19.879], [-3.356, 9.282, 20.054], [-4.138, 12.711, 20.186], [3.645, 7.704, 20.23], [0.676, 3.28, 20.572], [-0.265, 6.785, 20.602], [-1.162, 10.223, 20.444], [-2.029, 13.708, 20.541], [-7.116, 8.421, 20.722], [1.431, 11.04, 22.019], [-3.785, 5.81, 21.948], [-4.672, 9.126, 22.121], [-5.558, 12.602, 22.15], [2.27, 7.588, 22.306], [-1.132, 4.647, 22.402], [-2.098, 8.158, 22.42], [-2.956, 11.468, 22.427], [-3.785, 14.991, 22.308], [-0.343, 1.186, 22.379], [1.198, 5.391, 22.3], [0.225, 8.893, 22.144], [-0.651, 12.334, 22.021], [-5.774, 6.994, 22.692], [-6.687, 10.43, 22.327]]}}], "notes_on_the_results": {"notes": ["in all of its cells the two crystals have mixed, so the interface isn't abrupt: the barrier there is that of the mixed layer found, and not of the contact's own crystal and face, and the interface energy includes the heat of that reaction, as far as this thin cell and short search let it go", "the search could add or remove atoms at the chemical potentials given, as if from a reservoir, and the interface energy includes what that gained; had the two crystals been their only source, with pure elements left over, the same cells would give 0.11 J/m², or less if those elements reacted in turn", "the calculated gap is 0.2 to 0.4 eV narrower than the measured one"]}, "run_times": ["structure search with the learned potential PET-MAD, 2 runs (173 to 213 atoms): 842 to 1,089 s each on 16 vCPUs (AMD EPYC).", "r²SCAN relaxation in our DFT code (173 atoms): 475 s on 16 vCPUs (AMD EPYC).", "r²SCAN single point in our DFT code (173 atoms): 798 s on 60 vCPUs (AMD EPYC).", "r²SCAN relaxation in our DFT code (213 atoms): 659 s on 60 vCPUs (AMD EPYC).", "r²SCAN single point in our DFT code (213 atoms): 284 s on 60 vCPUs (Intel Xeon)."]}